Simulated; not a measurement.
{"formula": "Cu2InBSe4", "space_group": "I-4", "property": "quasiparticle band gap", "method": {"name": "G₀W₀ from r²SCAN with the DFT code's correction for the incomplete basis, without phonons or spin–orbit coupling, but for the values that name the coupling", "program": "The DFT code, with the basis correction from", "known_error": "In our tests on 40 compounds of Cu, G₀W₀ from r²SCAN with the basis correction and the self-energy's diagonal alone missed 26 measured band gaps by 0.3 eV on average (by 14% in the median) and by 0.8 at worst, and was too wide in 6 and too narrow in 20. It lay from 0.19 eV below to 0.78 eV above the 14 measured optical gaps, which excitons can lower, and differed from them by 7% in the median. Spin–orbit coupling was included in those tests."}, "notes": ["For the gap with spin–orbit coupling, each band edge is moved as the coupling moves it in r²SCAN.", "Coordinates of k are in the reciprocal axes of the conventional cell."], "caution": "Some of these results are doubtful; see the notes after them.", "values": {"band_gap_eV": 1.73, "gap_type": "direct, or nearly so", "valence_top_at": "Γ", "conduction_bottom_at": "Γ", "least_direct_gap_eV": 1.73, "numerical_error_eV": 0.25, "quasiparticle_weight_at_valence_top": 0.72, "quasiparticle_weight_at_conduction_bottom": 0.78, "gap_between_the_same_states_in_r²SCAN_eV": 0.97, "gap_between_the_same_states_with_bare_exchange_eV": 9.2, "band_gap_with_spin_orbit_eV": 1.67, "least_direct_gap_with_spin_orbit_eV": 1.67}, "structure": {"cell": {"a": 5.515, "c": 10.827}, "sites": [["Cu", "2a", 0, 0, 0], ["Cu", "2c", 0, 0.5, 0.25], ["In", "2b", 0, 0, 0.5], ["B", "2d", 0, 0.5, 0.75], ["Se", "8g", 0.2059, 0.2615, 0.8579]], "relaxed_in": "r²SCAN", "starting_structure": "a calculated one from the Open Quantum Materials Database"}, "ground_state": {"method": "r²SCAN", "program": "dft", "energy_above_hull_meV_per_atom": 51, "band_gap_eV": 0.97, "magnetic_order": "none"}, "notes_on_the_results": {"notes": ["Other k-points, in another valley or along a flat band, lie so near an edge in energy that whether the gap is direct is too close to tell. Taken at face value, the valence band is 0.04 eV lower at a point near k = (0.2, 0, 0.33) than at Γ.", "On 75 k-points, with the screening and the empty bands cut off at 100 eV, G₀W₀'s gap is an unconverged 1.34 eV between the final edge states. Extrapolating the mesh, from 32 and 75 points, changes that by +0.04 eV. The DFT code's own correction for the incomplete basis, taken from two further runs on that finer mesh, one without it and one with it and with the program's own choice of bands and screening cutoff, changes it by +0.34 eV. The numerical error is about ±0.25 eV, mostly from the basis. The basis's share of that error isn't measured for this crystal, but is taken as 40% of the correction, and at least 0.25 eV.", "The compact d levels of Cu converge very slowly with the basis in GW, so where they form a band edge, the gap rests on the DFT code's correction for that basis, and may be off by a few tenths of an eV.", "As is usual, this G₀W₀ takes only the self-energy's diagonal, and linearises the quasiparticle equation. The weights Z are from the runs without the basis correction.", "The DFT code gives the quasiparticle levels and their correction for the basis, and our own scripts extrapolate them in k-points and interpolate them onto a denser mesh of k-points."]}, "run_times": {"this_property": ["G₀W₀@r²SCAN quasiparticle energies with their ground state (8 atoms, 32 k-points, 433 bands, 100 eV screening cutoff): 35 s on 4 vCPUs (Intel Xeon).", "G₀W₀@r²SCAN quasiparticle energies with their ground state (8 atoms, 75 k-points, 433 bands, 100 eV screening cutoff): 32 s on 16 vCPUs (Intel Xeon).", "r²SCAN single point with band energies (8 atoms, 128 k-points, bands at 12 k-points): 11 s on 4 vCPUs (Intel Xeon).", "G₀W₀@r²SCAN quasiparticle energies without the basis correction, with their ground state (8 atoms, 75 k-points, 433 bands, 100 eV screening cutoff): 2.2 min on 4 vCPUs (Intel Xeon).", "G₀W₀@r²SCAN quasiparticle energies with the basis correction, with their ground state (8 atoms, 75 k-points, 289 bands, 100 eV screening cutoff): 2.5 min on 4 vCPUs (Intel Xeon).", "r²SCAN+SOC single point with band energies (8 atoms, 5×5×5 k-mesh, with a search for the band edges over many further k-points): 9 s on 16 vCPUs (AMD EPYC).", "Together these used 33 vCPU-minutes."]}}